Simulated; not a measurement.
{"material": "amorphous SiO₂/largely crystalline HfO₂ with an oxide layer of Sr, at 3.6×10¹⁴ cations/cm²", "family": "thinner and thicker dipole layers between amorphous silica and largely crystalline hafnia", "design": {"dopant": "Sr", "codopant": null, "share": 50, "cations": 4}, "added_cations_1e14_per_cm2": {"Sr": 3.63}, "method": "Learned potentials made this structure. NEP89 quenched the two films, and PET-MAD relaxed them, and then, with every mass set to 25 u, melted the middle of the stack at 5000 K, held it at 3200 K for 4.5 ps, cooled it to 1400 K in 9 ps and then to 100 K, and relaxed it. r²SCAN at 500 eV (PAW, Γ point, dipole correction) then relaxed it for up to 12 steps, towards 0.12 eV/Å. Atoms tagged 0 stayed where the potentials put them, and those tagged 2 moved as one body. The undoped stacks' and crystalline oxides' values were calculated beforehand in the DFT code, with the same PAW files. A threshold shift is the vacuum step of a blank, which is the same stack with a layer of HfO₂, less this stack's. The blank's layer has as many cations as this one. What HSE06 adds to the blank is taken from a blank with eight. No cell was tested for whether bonds still join the silica to the hafnia.", "check_against_measurements": "At this dose the method failed its check. With La, Al and Y, mean shifts from the blank were 0.165 V off, where predicting no shift gives 0.166, though the three came out in the measured order. From the stack with no layer, which wasn't the check's zero, they were 0.05 V off. The measured values were interpolated or scaled from other doses, and the other elements and quantities are unchecked at this one. Measured with Sr alone, in other stacks: the most negative of five caps of unknown dose (Kirsch et al., Applied Physics Letters, 2008), whose shifts were 0.25 to 0.6 V in size (Sivasubramani et al., VLSI Symposium 2007).", "limits": "There is no silicon channel, gate metal or fixed charge, and the layer was put at the interface by hand. The potentials have no explicit long-range electrostatics. PET-MAD's energies favour large dipoles more than r²SCAN's do, so it probably exaggerates differences between layers. The slab's free faces can set its gap. The melt's height is fixed by an assumed volume for each oxide, which the added thickness mostly repeats.", "note": "This is one small glass. Its step scatters from glass to glass by 0.6 to 1.2 V, depending on the layer, so only the mean of many is a prediction. A state's shares are as the DFT code divides it among the atoms, and another division would give other shares.", "zero_of_the_shifts": "The blank only adds HfO₂ to HfO₂, which should shift nothing, yet its vacuum step lies 0.21 ± 0.05 V from that of the stack with no layer, for an unknown cause. So the zero of these shifts is unsure by about that much, and those from the blank were mostly more negative than the measured ones.", "threshold_shift_of_all_cells_V": {"mean": -0.639, "standard_error": 0.076, "cells": 128, "mean_from_the_stack_with_no_layer": -0.425}, "r2SCAN": {"vacuum_step_hafnia_less_silica_eV": -0.891, "slab_gap_eV": 4.002, "highest_filled_state_shares": {"Si": 0.04, "O": 0.94, "Hf": 0.0, "Sr": 0.02}, "lowest_empty_state_shares": {"Si": 0.02, "O": 0.46, "Hf": 0.39, "Sr": 0.13}, "threshold_shift_V": -0.27, "largest_force_left_eV_per_angstrom": 0.096, "dopants": {"Sr": {"effective_coordination_number": 4.09, "oxygen_bond_angstrom": 2.472, "share_of_its_oxygens_on_Si": 0.92, "share_of_its_oxygens_on_Hf": 0.38}}, "Si_O_Si_bridges": 43, "oxygens_on_one_Si": 10, "O_O_bonds": 0}, "structure_from_the_learned_potentials": {"cell_angstrom": [10.5, 10.5, 28.0], "elements": "Si Si O O Si O O Si O Si Si Si O O O O Si Si O O O O Si O O O O O Si O Si O O O O O Si O Si O Si O O O O O O O O O Si O Si Si Si Si O Si O O O O O Si Si O O O O O O Si O Hf O Hf O O O O O O O O O Hf O Hf Hf O O O O O O Hf Hf O Hf Hf O O O O O O Hf Hf O Hf Hf Hf O O Hf O Hf O O Hf O Hf O O Hf Hf O Hf O O O O O O Hf O O O O Hf O Hf O O Sr O O Sr O O Sr Sr", "tags": "01100001000110100010110101011010010101101011100000010111000111101101010122212111112121121221121211112112222111212221222222221211222111221122111111111111", "positions_angstrom": [[4.136, 7.156, 6.377], [4.363, 0.849, 13.132], [7.467, 2.769, 10.995], [8.192, 3.64, 8.695], [0.783, 10.255, 6.029], [3.46, 0.611, 9.061], [5.888, 6.121, 8.596], [5.882, 5.499, 11.89], [10.328, 5.417, 7.974], [1.398, 2.364, 6.522], [1.23, 7.497, 5.948], [6.254, 9.24, 14.541], [9.14, 7.581, 11.833], [1.045, 3.868, 6.098], [2.549, 5.056, 10.282], [9.166, 0.664, 8.894], [3.33, 0.616, 7.454], [4.938, 7.411, 8.992], [5.206, 6.402, 12.993], [4.761, 0.127, 6.914], [1.122, 0.645, 15.37], [5.717, 7.888, 15.326], [5.347, 4.935, 7.574], [3.432, 0.483, 11.807], [4.253, 4.158, 8.483], [5.609, 1.825, 12.735], [7.31, 9.97, 7.13], [1.227, 7.087, 9.99], [8.571, 6.574, 10.731], [4.71, 5.647, 6.258], [8.66, 3.542, 10.229], [0.608, 2.029, 7.904], [0.932, 1.259, 5.394], [1.199, 0.809, 10.224], [3.703, 7.352, 7.936], [5.01, 4.536, 10.936], [5.804, 9.42, 7.198], [3.166, 2.671, 10.502], [9.119, 8.101, 13.407], [8.168, 1.87, 6.748], [0.018, 1.497, 9.329], [9.794, 10.191, 6.625], [8.179, 2.396, 13.527], [3.372, 1.537, 14.254], [2.214, 6.64, 12.36], [0.265, 6.257, 5.505], [1.03, 7.616, 7.578], [5.348, 8.243, 6.13], [2.071, 10.156, 7.047], [5.714, 8.797, 8.702], [7.937, 3.423, 7.122], [10.05, 2.714, 10.292], [8.584, 0.428, 7.372], [2.798, 1.107, 10.438], [3.78, 4.068, 10.023], [2.554, 6.601, 10.797], [6.418, 3.913, 6.945], [10.377, 4.962, 6.412], [2.784, 7.264, 5.52], [4.041, 7.28, 10.388], [6.966, 6.372, 10.98], [9.109, 4.987, 10.929], [6.673, 4.364, 12.818], [0.256, 6.779, 8.743], [2.042, 1.981, 15.167], [9.374, 6.674, 14.17], [2.973, 2.084, 6.824], [9.23, 7.116, 9.339], [0.846, 8.879, 5.178], [1.978, 5.654, 17.026], [8.918, 4.305, 6.167], [6.988, 2.749, 12.572], [3.606, 0.338, 22.758], [10.226, 7.335, 21.294], [6.092, 2.086, 20.994], [8.604, 5.577, 18.653], [6.09, 5.585, 21.002], [4.699, 7.343, 19.107], [7.451, 7.257, 18.925], [7.481, 3.857, 19.016], [4.728, 3.835, 19.15], [7.224, 5.529, 17.017], [0.841, 9.084, 21.002], [10.009, 5.565, 17.158], [0.839, 5.586, 21.008], [0.769, 7.288, 17.558], [10.168, 2.046, 17.176], [2.313, 2.086, 22.386], [6.117, 0.366, 17.396], [8.855, 3.834, 22.763], [8.816, 2.091, 20.799], [4.932, 9.835, 13.614], [10.002, 0.302, 19.102], [3.568, 2.093, 20.802], [7.503, 0.385, 18.875], [10.226, 3.835, 21.291], [3.452, 2.089, 18.627], [1.987, 8.91, 17.061], [0.802, 3.879, 17.372], [8.706, 2.089, 18.65], [6.091, 9.084, 20.999], [9.978, 7.316, 19.138], [10.024, 3.834, 19.07], [3.567, 9.083, 20.806], [3.604, 3.835, 22.761], [8.813, 5.584, 20.806], [2.312, 5.584, 22.391], [3.346, 9.103, 18.674], [7.502, 8.614, 13.683], [8.598, 9.072, 18.703], [2.312, 9.084, 22.39], [0.764, 0.15, 17.333], [8.855, 0.338, 22.753], [8.853, 7.335, 22.765], [7.561, 9.084, 22.387], [4.769, 5.549, 17.181], [10.229, 0.336, 21.286], [6.414, 3.834, 22.812], [3.563, 5.584, 20.805], [7.563, 2.086, 22.383], [3.603, 7.334, 22.759], [4.979, 0.336, 21.288], [6.416, 0.337, 22.812], [1.163, 3.834, 22.818], [3.348, 5.581, 18.635], [7.561, 5.584, 22.389], [6.614, 0.08, 15.365], [6.078, 3.824, 17.604], [1.166, 0.336, 22.812], [1.163, 7.337, 22.822], [6.413, 7.336, 22.815], [1.214, 3.301, 14.715], [4.726, 0.391, 19.147], [2.231, 0.402, 18.686], [4.975, 3.835, 21.287], [8.815, 9.081, 20.804], [7.371, 2.214, 17.075], [4.895, 2.117, 17.209], [0.841, 2.087, 20.999], [4.976, 7.333, 21.288], [4.74, 9.189, 17.283], [5.965, 7.414, 17.48], [7.239, 9.02, 17.242], [2.202, 3.813, 18.828], [3.54, 7.708, 14.012], [2.337, 2.365, 16.775], [2.19, 7.297, 18.984], [9.086, 0.738, 14.802], [10.03, 9.322, 13.749], [9.982, 9.047, 17.17], [0.387, 5.02, 13.112], [7.161, 5.961, 14.625]]}, "structure_after_r2SCAN": {"cell_angstrom": [10.5, 10.5, 28.0], "elements": "Si Si O O Si O O Si O Si Si Si O O O O Si Si O O O O Si O O O O O Si O Si O O O O O Si O Si O Si O O O O O O O O O Si O Si Si Si Si O Si O O O O O Si Si O O O O O O Si O Hf O Hf O O O O O O O O O Hf O Hf Hf O O O O O O Hf Hf O Hf Hf O O O O O O Hf Hf O Hf Hf Hf O O Hf O Hf O O Hf O Hf O O Hf Hf O Hf O O O O O O Hf O O O O Hf O Hf O O Sr O O Sr O O Sr Sr", "tags": "01100001000110100010110101011010010101101011100000010111000111101101010122212111112121121221121211112112222111212221222222221211222111221122111111111111", "positions_angstrom": [[4.136, 7.156, 6.377], [4.548, 0.95, 13.01], [7.59, 2.84, 10.984], [8.192, 3.64, 8.695], [0.783, 10.255, 6.029], [3.46, 0.611, 9.061], [5.888, 6.121, 8.596], [5.943, 5.488, 11.87], [10.328, 5.417, 7.974], [1.398, 2.364, 6.522], [1.23, 7.497, 5.948], [6.492, 9.483, 14.397], [9.198, 7.663, 11.697], [1.045, 3.868, 6.098], [2.6, 5.106, 10.357], [9.166, 0.664, 8.894], [3.33, 0.616, 7.454], [4.938, 7.411, 8.992], [5.287, 6.431, 12.953], [4.761, 0.127, 6.914], [1.383, 0.965, 15.112], [6.064, 8.116, 15.203], [5.347, 4.935, 7.574], [3.548, 0.533, 11.757], [4.253, 4.158, 8.483], [5.834, 1.845, 12.616], [7.31, 9.97, 7.13], [1.218, 7.069, 10.005], [8.605, 6.612, 10.662], [4.71, 5.647, 6.258], [8.756, 3.6, 10.194], [0.608, 2.029, 7.904], [0.932, 1.259, 5.394], [1.214, 0.802, 10.235], [3.703, 7.352, 7.936], [5.058, 4.525, 10.931], [5.804, 9.42, 7.198], [3.141, 2.704, 10.48], [9.268, 8.243, 13.239], [8.168, 1.87, 6.748], [0.034, 1.486, 9.328], [9.794, 10.191, 6.625], [8.405, 2.499, 13.489], [3.645, 1.829, 14.054], [2.291, 6.782, 12.386], [0.265, 6.257, 5.505], [1.03, 7.616, 7.578], [5.348, 8.243, 6.13], [2.071, 10.156, 7.047], [5.714, 8.797, 8.702], [7.937, 3.423, 7.122], [10.128, 2.752, 10.25], [8.584, 0.428, 7.372], [2.815, 1.13, 10.43], [3.798, 4.093, 10.035], [2.581, 6.666, 10.82], [6.418, 3.913, 6.945], [10.377, 4.962, 6.412], [2.784, 7.264, 5.52], [4.057, 7.327, 10.384], [7.019, 6.361, 10.952], [9.208, 5.054, 10.859], [6.757, 4.391, 12.818], [0.256, 6.779, 8.743], [2.396, 2.226, 15.044], [9.438, 6.827, 14.04], [2.973, 2.084, 6.824], [9.22, 7.158, 9.252], [0.846, 8.879, 5.178], [2.614, 6.083, 16.747], [8.918, 4.305, 6.167], [7.176, 2.802, 12.561], [4.236, 0.675, 22.556], [10.856, 7.673, 21.092], [6.722, 2.423, 20.792], [9.23, 5.909, 18.456], [6.72, 5.922, 20.8], [5.314, 7.638, 18.916], [8.076, 7.613, 18.736], [8.094, 4.183, 18.841], [5.326, 4.18, 18.962], [7.837, 5.849, 16.868], [1.471, 9.421, 20.8], [10.632, 5.915, 16.933], [1.469, 5.924, 20.806], [1.386, 7.667, 17.358], [10.724, 2.422, 17.027], [2.943, 2.424, 22.184], [6.675, 0.702, 17.232], [9.485, 4.172, 22.561], [9.446, 2.428, 20.597], [5.083, 9.963, 13.56], [10.618, 0.647, 18.905], [4.199, 2.43, 20.6], [8.115, 0.691, 18.681], [10.856, 4.173, 21.089], [4.034, 2.394, 18.444], [2.603, 9.297, 16.857], [1.362, 4.238, 17.089], [9.293, 2.426, 18.47], [6.721, 9.422, 20.797], [10.597, 7.648, 18.93], [10.635, 4.209, 18.864], [4.197, 9.421, 20.604], [4.234, 4.172, 22.559], [9.443, 5.922, 20.604], [2.942, 5.922, 22.189], [3.932, 9.435, 18.506], [7.722, 8.928, 13.474], [9.21, 9.409, 18.485], [2.942, 9.421, 22.188], [1.377, 0.556, 17.196], [9.485, 0.676, 22.551], [9.483, 7.673, 22.562], [8.191, 9.421, 22.185], [5.385, 5.861, 16.953], [10.859, 0.673, 21.084], [7.044, 4.172, 22.61], [4.194, 5.922, 20.602], [8.193, 2.424, 22.181], [4.234, 7.672, 22.557], [5.609, 0.674, 21.086], [7.046, 0.675, 22.61], [1.794, 4.171, 22.616], [3.964, 5.922, 18.4], [8.191, 5.922, 22.187], [6.881, 0.337, 15.173], [6.681, 4.141, 17.451], [1.796, 0.674, 22.61], [1.793, 7.675, 22.62], [7.043, 7.673, 22.613], [1.684, 3.701, 14.874], [5.349, 0.749, 18.95], [2.824, 0.695, 18.624], [5.605, 4.172, 21.085], [9.445, 9.419, 20.602], [7.929, 2.507, 16.913], [5.446, 2.474, 17.015], [1.471, 2.425, 20.797], [5.606, 7.671, 21.086], [5.361, 9.51, 17.168], [6.585, 7.751, 17.324], [7.862, 9.359, 16.987], [2.836, 4.15, 18.463], [3.737, 7.765, 14.087], [2.817, 2.31, 16.649], [2.799, 7.639, 18.783], [9.424, 0.729, 14.65], [10.319, 9.367, 13.512], [10.597, 9.411, 16.97], [0.509, 5.234, 13.122], [7.257, 6.092, 14.512]]}, "run_times": ["melt and quench of 2 cells with the learned potential PET-MAD, 64 runs (152 atoms): 2,214 to 6,472 s each on 4 vCPUs (AMD EPYC, Intel Xeon).", "r²SCAN relaxation, 128 runs (152 atoms): 79 to 532 s each on 16 vCPUs (AMD EPYC, Intel Xeon).", "HSE06 single point, 4 runs (152 atoms): 392 to 471 s each on 16 vCPUs (AMD EPYC)."]}